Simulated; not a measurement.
{"formula": "Na2TlInS4", "space_group": "P2/m", "property": "relaxed structure and formation energy", "method": {"name": "r²SCAN", "program": "dft", "known_error": "On compounds other than oxides and halides in our tests, it missed measured formation enthalpies by 0.06 eV per atom and volumes by 1.6% on average. Its competing phases and elements may have used any of our builds. Put on one zero, their energies agreed within 0.13 meV per atom in nine of ten, but about one magnetic run in fifty ended in another state."}, "notes": ["A learned potential took the relaxation's first steps, and DFT finished it. No distortion of lower symmetry was looked for, except any that an order of spins or orbitals brings, so the crystal may be unstable against one.", "The values with spin–orbit coupling rest on a further run, with no atom moved. All the others leave it out.", "The hull is built from a list of measured and predicted phases of these elements, in the same method. Most of those were relaxed by a learned potential and then loosely by DFT, which in a few left the potential's cell as it was.", "Without spin–orbit coupling, which lowers free atoms of Tl, Pb, Bi and Po, the cohesive energy is too high.", "A label such as Na1 counts that element's sites, in the structure's order.", "The formation energy is relative to bcc Na, hcp Tl, tetragonal In and orthorhombic S₈.", "Our list of phases has no other structure of this formula, so none was compared."], "caution": "Some of these results are doubtful; see the notes after them.", "values": {"formation_energy_eV_per_atom": -0.893, "energy_above_hull_meV_per_atom": 6, "cohesive_energy_eV_per_atom": 3.2, "band_gap_eV": 1.03, "gap_is_direct": false, "least_direct_gap_eV": 1.14, "density_g_per_cm3": 4.74, "volume_Å3_per_atom": 21.62, "magnetic_order": "none", "formation_energy_with_spin_orbit_eV_per_atom": -0.885, "band_gap_with_spin_orbit_eV": 1.04, "least_direct_gap_with_spin_orbit_eV": 1.15, "dimensions_of_bonding": 3, "is_polar": false, "nearest_neighbours_Å": {"In–S": 2.65, "Tl–S": 2.71, "Na–S": 2.86}, "neighbours": {"Na1": "6 S (4 at 2.92 and 2 at 2.93 Å) [NaS₆ octahedron, angles 83 to 97°]", "Na2": "6 S (2 at 2.86 and 4 at 2.87 Å) [NaS₆ octahedron, angles 83 to 97°]", "Tl": "6 S (4 at 2.71 and 2 at 2.73 Å) [TlS₆ octahedron, angles 87 to 93°]", "In": "6 S (2 at 2.65 and 4 at 2.66 Å) [InS₆ octahedron, angles 87 to 93°]", "S1": "1 In at 2.65 Å, 2 Tl at 2.71 Å and 3 Na (2 at 2.87 and 1 at 2.93 Å)", "S2": "2 In at 2.66 Å, 1 Tl at 2.73 Å and 3 Na (1 at 2.86 and 2 at 2.92 Å)"}, "shortest_distances_of_other_pairs_Å": {"Na–Na": 3.87, "Tl–Tl": 3.87, "In–In": 3.87, "Tl–In": 3.87}, "lowest_mixture_of_other_formulas": [{"formula": "NaInS2", "space_group": "R-3m", "share_of_atoms": 0.5, "formation_energy_eV_per_atom": -1.107, "structure_is_from": "the Materials Project"}, {"formula": "NaTlS2", "space_group": "Pna2_1", "share_of_atoms": 0.5, "formation_energy_eV_per_atom": -0.693, "structure_is_from": "Alexandria"}], "energy_above_that_mixture_meV_per_atom": 6}, "structure": {"cell": {"a": 6.715, "b": 3.869, "c": 7.025, "beta": 108.6}, "sites": [["Na", "1a", 0, 0, 0], ["Na", "1e", 0.5, 0.5, 0], ["Tl", "1f", 0, 0.5, 0.5], ["In", "1g", 0.5, 0, 0.5], ["S", "2m", 0.2487, 0, 0.7246], ["S", "2n", 0.2662, 0.5, 0.2771]], "relaxed_in": "r²SCAN", "before_relaxation": {"source": "a calculated one from the Alexandria database", "space_group": "P2/m", "cell": {"a": 6.774, "b": 3.896, "c": 7.09, "beta": 108.52}, "sites": [["Na", "1a", 0, 0, 0], ["Na", "1e", 0.5, 0.5, 0], ["Tl", "1f", 0, 0.5, 0.5], ["In", "1g", 0.5, 0, 0.5], ["S", "2m", 0.2485, 0, 0.7245], ["S", "2n", 0.2669, 0.5, 0.2776]]}}, "notes_on_the_results": {"notes": ["Through its 6 S, Na1 shares edges with 6 Na, 4 Tl and 2 In, and corners with 6 In. Through its 6 S, Na2 shares edges with 6 Na, 2 Tl and 4 In, and corners with 6 Tl. Through its 6 S, Tl shares edges with 6 Na, 2 Tl and 4 In, and corners with 6 Na. Through its 6 S, In shares edges with 6 Na, 4 Tl and 2 In, and corners with 6 Na.", "No moments survive from a start with parallel spins.", "The band gap is indirect, from a point near k = (0.32, 0, 0.21) to the zone-boundary point k = (0.5, 0.5, −0.5). The least direct gap lies at the zone-boundary point k = (0.5, 0.5, −0.5). Here k is in the reciprocal axes of the conventional cell.", "Without spin–orbit coupling, a narrow gap in r²SCAN of a compound of Sb, Te, Hg or Tl can be too wide as well as too narrow."]}, "run_times": {"relaxation_and_ground_state": ["The learned potential PET-MAD, first guess at the structure, which DFT may not use (8 atoms): 9 s on 4 vCPUs (AMD EPYC).", "r²SCAN single point, 3 runs (8 atoms): from 10 s (32 k-points) to 17 s (54 k-points, spin-polarised) on 4 vCPUs (Intel Xeon), summing to 40 s.", "r²SCAN relaxation (8 atoms, 54 k-points, 4 steps): 11 s on 4 vCPUs (Intel Xeon).", "r²SCAN single point with band energies, 3 runs (8 atoms, 54 k-points): from 6 s (bands at 17 k-points) to 10 s (bands at 129 k-points) on 4 vCPUs (Intel Xeon), summing to 22 s.", "r²SCAN+SOC single point with band energies (8 atoms, 32 k-points, bands at 12 k-points): 10 s on 4 vCPUs (Intel Xeon).", "Together these used 6.1 vCPU-minutes."]}}